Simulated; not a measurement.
{"material": "amorphous SiO₂/largely crystalline HfO₂ with an oxide layer of 50% La and 50% Li", "family": "dipole layers between amorphous silica and largely crystalline hafnia", "design": {"dopant": "La", "codopant": "Li", "share": 50}, "added_cations_1e14_per_cm2": {"La": 3.63, "Li": 3.63}, "method": "Learned potentials made this structure. NEP89 quenched the two films, and PET-MAD relaxed them, and then, with every mass set to 25 u, melted the middle of the stack at 5000 K, held it at 3200 K for 4.5 ps, cooled it to 1400 K in 9 ps and then to 100 K, and relaxed it. r²SCAN at 500 eV (PAW, Γ point, dipole correction) then relaxed it for up to 12 steps, towards 0.12 eV/Å. Atoms tagged 0 stayed where the potentials put them, and those tagged 2 moved as one body. The undoped stacks' and crystalline oxides' values were calculated beforehand in the DFT code, with the same PAW files. A threshold shift is the vacuum step of a blank, which is the same stack with a layer of HfO₂, less this stack's.", "check_against_measurements": "This method missed its check: for six elements, differences between mean shifts were 0.32 V off, where 0.25 was allowed and predicting no change gives 0.44. That supports a large change's direction, and not its size. The other quantities are unchecked. No measured shift was compared for Li.", "limits": "There is no silicon channel, gate metal or fixed charge, and the layer was put at the interface by hand. The potentials have no explicit long-range electrostatics. PET-MAD's energies favour large dipoles more than r²SCAN's do, so it probably exaggerates differences between layers. The slab's free faces can set its gap. The melt's height is fixed by an assumed volume for each oxide, which the added thickness mostly repeats.", "note": "This is one small glass. Its step scatters from glass to glass by 0.6 to 1.2 V, depending on the layer, so only the mean of many is a prediction. A state's shares are as the DFT code divides it among the atoms, and another division would give other shares.", "zero_of_the_shifts": "The blank only adds HfO₂ to HfO₂, which should shift nothing, yet its vacuum step lies 0.26 ± 0.05 V from that of the stack with no layer, for an unknown cause. So the zero of these shifts is unsure by about that much, and those from the blank were mostly more negative than the measured ones.", "threshold_shift_of_all_cells_V": {"mean": -0.989, "standard_error": 0.079, "cells": 128, "mean_from_the_stack_with_no_layer": -0.724}, "r2SCAN": {"vacuum_step_hafnia_less_silica_eV": 0.423, "slab_gap_eV": 3.888, "highest_filled_state_shares": {"Si": 0.0, "O": 0.95, "Hf": 0.05, "Li": 0.0, "La": 0.0}, "lowest_empty_state_shares": {"Si": 0.21, "O": 0.71, "Hf": 0.0, "Li": 0.03, "La": 0.05}, "threshold_shift_V": -2.117, "largest_force_left_eV_per_angstrom": 0.409, "dopants": {"La": {"effective_coordination_number": 5.17, "oxygen_bond_angstrom": 2.41, "share_of_its_oxygens_on_Si": 0.53, "share_of_its_oxygens_on_Hf": 0.58}, "Li": {"effective_coordination_number": 2.79, "oxygen_bond_angstrom": 1.969, "share_of_its_oxygens_on_Si": 0.5, "share_of_its_oxygens_on_Hf": 0.67}}, "Si_O_Si_bridges": 41, "oxygens_on_one_Si": 14, "O_O_bonds": 0}, "structure_from_the_learned_potentials": {"cell_angstrom": [10.5, 10.5, 29.0], "elements": "Si O O O O O Si O O O O O Si Si O Si O O O Si O O O Si O Si Si Si O O Si Si O Si Si Si O O O Si Si O Si O O Si O O O O O Si O Si O O O O Si O Si O Si O O O O O O O O O O O O O O O Hf Hf O O O O O Hf Hf Hf Hf O O O O O O O Hf O Hf Hf O Hf O Hf Hf O O O O O Hf O O O O O O Hf O O O Hf O O Hf Hf O Hf O O Hf O Hf Hf O Hf O O O O O O Hf Hf O O O O O Li Li O O La La Li La Li La O", "tags": "1101111100111111100001001000011101100010000010000010101010100010111001111112221212212121112122112122222122211121121221121211111222122122111222111111111111111111", "positions_angstrom": [[0.067, 2.232, 12.032], [2.109, 5.482, 10.642], [5.498, 1.942, 8.065], [9.406, 8.372, 13.45], [9.004, 2.305, 12.502], [5.202, 8.454, 12.273], [2.459, 6.72, 9.695], [5.362, 1.719, 16.139], [8.62, 5.064, 6.966], [3.021, 6.167, 8.272], [3.76, 0.352, 12.497], [6.856, 4.388, 11.857], [5.13, 7.849, 10.816], [6.002, 3.725, 13.088], [5.826, 6.4, 10.722], [8.447, 2.162, 14.019], [8.113, 6.624, 12.144], [2.45, 4.68, 6.063], [6.457, 4.384, 8.295], [3.416, 8.642, 6.527], [3.221, 0.674, 7.706], [8.088, 5.72, 9.639], [1.993, 8.897, 7.323], [6.089, 3.212, 7.243], [9.637, 2.473, 15.124], [8.752, 9.887, 7.588], [2.376, 6.126, 6.757], [6.188, 8.374, 8.078], [5.011, 3.895, 6.24], [4.033, 1.548, 10.172], [1.366, 5.184, 12.056], [4.799, 1.222, 11.642], [9.232, 0.253, 6.288], [7.266, 5.739, 11.074], [3.586, 5.462, 14.388], [0.744, 7.982, 7.849], [3.233, 3.182, 8.058], [9.786, 8.64, 7.76], [1.104, 7.585, 9.382], [7.53, 5.58, 8.082], [8.826, 3.444, 6.867], [0.48, 1.343, 7.906], [0.002, 1.269, 6.346], [3.533, 9.895, 5.496], [3.564, 7.709, 10.369], [3.462, 3.5, 6.459], [7.404, 2.807, 6.396], [4.726, 8.61, 7.46], [8.807, 0.345, 8.907], [3.287, 2.171, 5.552], [4.019, 7.037, 14.541], [3.953, 1.818, 8.607], [0.835, 1.331, 13.125], [2.821, 0.724, 6.099], [2.498, 5.343, 13.189], [9.991, 2.781, 5.939], [5.034, 2.637, 12.417], [9.069, 2.975, 8.409], [9.44, 6.777, 13.141], [6.768, 6.92, 7.66], [9.789, 1.638, 8.966], [0.836, 6.633, 6.919], [4.166, 0.662, 16.129], [7.237, 9.408, 7.414], [6.239, 0.532, 11.429], [10.412, 1.761, 10.449], [0.721, 3.72, 12.001], [3.229, 7.18, 5.846], [1.272, 0.677, 5.585], [7.154, 3.183, 14.133], [7.943, 0.7, 14.467], [6.031, 8.713, 9.666], [1.117, 3.644, 17.667], [8.895, 5.355, 19.796], [9.014, 1.932, 19.616], [10.036, 5.429, 23.454], [1.979, 5.435, 23.494], [7.547, 3.687, 21.686], [2.321, 2.043, 18.113], [0.831, 0.18, 23.074], [3.621, 7.021, 17.657], [10.073, 3.679, 21.497], [1.98, 8.929, 23.494], [9.512, 6.045, 14.58], [4.78, 5.441, 23.435], [10.273, 0.211, 19.179], [3.411, 8.934, 21.959], [10.222, 3.68, 19.265], [2.284, 5.461, 17.8], [6.117, 8.901, 20.024], [4.782, 1.94, 23.437], [2.775, 1.522, 15.688], [10.073, 7.181, 21.498], [4.822, 7.186, 21.477], [1.094, 1.877, 19.645], [5.825, 8.2, 17.746], [8.664, 5.437, 21.982], [0.938, 5.463, 19.457], [8.663, 1.937, 21.981], [0.831, 7.182, 23.076], [7.549, 7.189, 21.686], [6.072, 0.189, 23.069], [4.78, 8.938, 23.433], [0.859, 1.072, 15.232], [0.832, 3.681, 23.076], [2.293, 0.181, 21.676], [4.82, 3.684, 21.481], [0.779, 8.928, 19.025], [6.382, 5.751, 16.494], [3.64, 3.68, 17.9], [6.073, 3.688, 23.069], [8.922, 10.215, 17.595], [8.941, 8.985, 19.923], [7.22, 5.439, 23.498], [3.931, 1.922, 19.774], [2.295, 3.684, 21.679], [10.036, 8.937, 23.453], [7.494, 9.07, 18.546], [6.492, 3.469, 18.294], [1.982, 1.93, 23.493], [7.068, 8.292, 15.186], [6.073, 7.189, 23.066], [3.588, 5.486, 19.784], [0.737, 6.791, 17.31], [4.803, 7.286, 19.356], [5.506, 7.414, 15.968], [6.479, 0.381, 18.418], [3.412, 1.934, 21.962], [7.223, 1.94, 23.504], [7.545, 0.19, 21.687], [4.919, 3.892, 19.411], [7.22, 8.94, 23.499], [3.411, 5.436, 21.961], [4.833, 0.006, 19.435], [2.292, 7.184, 21.674], [8.663, 8.94, 21.98], [3.554, 8.934, 19.79], [6.101, 5.695, 19.444], [3.004, 4.939, 15.775], [4.82, 0.187, 21.48], [10.04, 1.931, 23.45], [10.071, 0.177, 21.495], [10.286, 7.15, 19.244], [7.554, 5.304, 18.087], [4.988, 4.667, 13.965], [8.994, 3.982, 17.555], [1.026, 9.661, 15.026], [3.645, 0.302, 17.697], [4.362, 9.752, 15.334], [9.847, 4.398, 15.784], [4.628, 3.582, 16.215], [0.244, 6.332, 12.25], [0.729, 0.915, 17.315], [7.653, 1.829, 17.076], [3.035, 9.107, 13.536], [2.447, 8.718, 18.165], [7.219, 9.42, 13.204], [6.815, 0.27, 9.753], [9.765, 8.126, 15.869], [8.571, 7.262, 17.936]]}, "structure_after_r2SCAN": {"cell_angstrom": [10.5, 10.5, 29.0], "elements": "Si O O O O O Si O O O O O Si Si O Si O O O Si O O O Si O Si Si Si O O Si Si O Si Si Si O O O Si Si O Si O O Si O O O O O Si O Si O O O O Si O Si O Si O O O O O O O O O O O O O O O Hf Hf O O O O O Hf Hf Hf Hf O O O O O O O Hf O Hf Hf O Hf O Hf Hf O O O O O Hf O O O O O O Hf O O O Hf O O Hf Hf O Hf O O Hf O Hf Hf O Hf O O O O O O Hf Hf O O O O O Li Li O O La La Li La Li La O", "tags": "1101111100111111100001001000011101100010000010000010101010100010111001111112221212212121112122112122222122211121121221121211111222122122111222111111111111111111", "positions_angstrom": [[0.109, 2.278, 11.958], [2.088, 5.432, 10.513], [5.498, 1.942, 8.065], [9.554, 8.269, 13.066], [9.107, 2.735, 12.355], [5.305, 8.477, 12.223], [2.458, 6.733, 9.683], [5.186, 1.894, 15.776], [8.62, 5.064, 6.966], [3.021, 6.167, 8.272], [3.664, 0.278, 12.296], [6.67, 4.299, 11.671], [5.116, 7.851, 10.796], [5.888, 3.737, 13.002], [5.744, 6.381, 10.598], [8.46, 2.363, 13.792], [7.941, 6.551, 12.116], [2.45, 4.68, 6.063], [6.457, 4.384, 8.295], [3.416, 8.642, 6.527], [3.221, 0.674, 7.706], [8.07, 5.71, 9.626], [1.993, 8.897, 7.323], [6.089, 3.212, 7.243], [9.581, 2.591, 14.971], [8.752, 9.887, 7.588], [2.376, 6.126, 6.757], [6.188, 8.374, 8.078], [5.011, 3.895, 6.24], [3.997, 1.62, 10.157], [1.352, 5.116, 11.918], [4.747, 1.208, 11.597], [9.232, 0.253, 6.288], [7.153, 5.682, 11.005], [3.508, 5.628, 14.198], [0.744, 7.982, 7.849], [3.233, 3.182, 8.058], [9.786, 8.64, 7.76], [1.103, 7.604, 9.381], [7.53, 5.58, 8.082], [8.826, 3.444, 6.867], [0.48, 1.343, 7.906], [0.002, 1.269, 6.346], [3.533, 9.895, 5.496], [3.53, 7.735, 10.383], [3.462, 3.5, 6.459], [7.404, 2.807, 6.396], [4.726, 8.61, 7.46], [8.807, 0.345, 8.907], [3.287, 2.171, 5.552], [3.99, 7.176, 14.314], [3.953, 1.818, 8.607], [0.63, 1.177, 12.979], [2.821, 0.724, 6.099], [2.382, 5.671, 13.02], [9.991, 2.781, 5.939], [4.947, 2.548, 12.485], [9.069, 2.975, 8.409], [9.388, 6.66, 12.938], [6.768, 6.92, 7.66], [9.789, 1.638, 8.966], [0.836, 6.633, 6.919], [4.01, 0.818, 15.83], [7.237, 9.408, 7.414], [6.198, 0.594, 11.258], [10.423, 1.755, 10.413], [1.1, 3.546, 11.975], [3.229, 7.18, 5.846], [1.272, 0.677, 5.585], [7.119, 3.308, 14.01], [8.02, 0.837, 13.981], [6.02, 8.717, 9.65], [0.908, 3.836, 17.373], [8.677, 5.601, 19.477], [8.796, 2.162, 19.273], [9.815, 5.678, 23.13], [1.758, 5.684, 23.169], [7.326, 3.936, 21.361], [2.132, 2.271, 17.919], [0.61, 0.428, 22.75], [3.29, 7.308, 17.43], [9.852, 3.928, 21.173], [1.759, 9.177, 23.169], [9.458, 6.047, 14.418], [4.559, 5.69, 23.111], [10.07, 0.414, 18.899], [3.19, 9.182, 21.635], [10.008, 3.909, 18.974], [2.106, 5.678, 17.57], [5.912, 9.136, 19.682], [4.561, 2.189, 23.113], [2.622, 1.575, 15.26], [9.852, 7.43, 21.173], [4.601, 7.434, 21.153], [0.878, 2.136, 19.408], [5.63, 8.422, 17.396], [8.443, 5.686, 21.657], [0.742, 5.676, 19.202], [8.442, 2.186, 21.657], [0.61, 7.43, 22.752], [7.328, 7.438, 21.362], [5.851, 0.438, 22.745], [4.56, 9.187, 23.109], [0.708, 1.1, 15.074], [0.611, 3.929, 22.752], [2.072, 0.43, 21.351], [4.6, 3.933, 21.156], [0.563, 9.12, 18.72], [6.31, 6.082, 16.107], [3.445, 3.887, 17.62], [5.852, 3.937, 22.744], [8.747, 10.474, 17.283], [8.724, 9.251, 19.604], [7.0, 5.687, 23.174], [3.72, 2.164, 19.476], [2.074, 3.933, 21.354], [9.815, 9.186, 23.129], [7.3, 9.318, 18.214], [6.278, 3.734, 17.937], [1.761, 2.179, 23.169], [7.158, 8.591, 14.853], [5.852, 7.437, 22.742], [3.387, 5.709, 19.466], [0.495, 6.906, 17.031], [4.576, 7.538, 19.02], [5.534, 7.779, 15.555], [6.283, 0.619, 18.096], [3.191, 2.182, 21.637], [7.002, 2.189, 23.179], [7.324, 0.439, 21.363], [4.735, 4.142, 19.1], [6.999, 9.189, 23.175], [3.19, 5.685, 21.637], [4.648, 0.246, 19.13], [2.071, 7.433, 21.35], [8.442, 9.188, 21.656], [3.35, 9.202, 19.469], [5.878, 5.952, 19.064], [2.852, 5.113, 15.544], [4.599, 0.436, 21.156], [9.819, 2.179, 23.126], [9.85, 0.426, 21.17], [10.075, 7.355, 18.965], [7.359, 5.553, 17.746], [4.85, 4.742, 13.767], [8.796, 4.206, 17.272], [0.932, 9.678, 14.911], [3.471, 0.565, 17.399], [4.261, 9.843, 15.154], [9.931, 4.478, 15.72], [4.35, 3.687, 15.919], [-0.01, 5.958, 11.96], [0.637, 1.053, 17.118], [7.48, 2.085, 16.802], [2.83, 9.145, 13.424], [2.241, 8.961, 17.862], [7.435, 9.504, 12.772], [6.683, 0.535, 9.536], [9.646, 8.174, 15.604], [8.374, 7.508, 17.648]]}, "run_times": ["melt and quench of 2 cells with the learned potential PET-MAD, 64 runs (160 atoms): 3,018 to 5,734 s each on 4 vCPUs (AMD EPYC, Intel Xeon).", "r²SCAN relaxation, 128 runs (160 atoms): 147 to 932 s each on 16 vCPUs (AMD EPYC, Intel Xeon).", "HSE06 single point, 4 runs (160 atoms): 391 to 880 s each on 16 vCPUs (AMD EPYC, Intel Xeon)."]}